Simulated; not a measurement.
{"film": "amorphous In–Zn oxide (In:Zn = 1:3)", "defect": "one added H", "method": "Plane-wave PAW DFT in VASP 6.6.1, with the potentials In_d, Ga_d_GW, Zn, O and H, at 450 eV, in a periodic amorphous cell of about 72 metal atoms, made self-consistent at the one k-point (¼, ¼, ¼). Each run begins with a rough one in PBEsol, which in a charged cell gives a BRMIX warning, as it starts from neutral atoms. Every run is a single point at a structure that r²SCAN relaxed in our DFT code, in a cell that a learned potential had quenched. A defect's structure is a minimum from a search about one site. It needn't be the lowest there, nor its charge the stable one. The cell has one defect for about 100 O, and a uniform background cancels any charge. Its O are matched to the perfect film's by the least movement, which also names any vacant site, and a distance from the defect is from the nearest of that site and its H. r²SCAN and LAK are meta-GGAs, and HSE06 is a screened hybrid. A shift is a core electron's binding energy, as XPS sees it, less its element's mean in the perfect cell. An initial-state shift has no hole, and is that of the depth of r²SCAN's 1s level, for the metals too. A shift with the hole comes from the cost in total energy of taking an electron from one atom's O 1s, In 3d, Ga 2p or Zn 2p shell and out of the cell, while the valence electrons relax, without spin, and the atoms and the other core electrons are held. That cost less the 1s level's depth is set against its mean over eight O, or two atoms of that metal, drawn at random from the perfect cell, and the difference is added to the initial-state shift. A defect's cell is aligned with the perfect one on the levels of the half of the atoms that lie furthest from the defect. The atoms described are any hydroxyl's O, the nearest metal to any H on metal and, where electrons are trapped, the nearby metal or pair of metals whose spheres gain most s electrons in r²SCAN. Beside an H, those must also match the metals that hold the electrons in our DFT code. If that leaves no O or no metal, the most changed one is added, which is that within 4 Å whose 1s level the defect moves most, up or down. In, Ga and Zn count as bonded to O within 2.65, 2.35 and 2.5 Å, and to H within 2.45, 2.2 and 2.25, and H to O within 1.3.", "film's_making": "The film is modelled by 7 cubic, periodic and stoichiometric cells of 153 atoms, with no surface and no hydrogen of their own. A learned potential cooled each from a melt, at 30 K/ps from 1,900 to 700 K, at no pressure. Most compositions were cooled more slowly, but those like this one then tend to crystallise. 3 more of this film's cells were dropped for beginning to crystallise. r²SCAN relaxed the cells to zero pressure, though a cube keeps a shear stress of about 1 GPa, and aged them: it put a vacancy (neutral, and +2) or a proton at each O, or a hydride beside each metal atom, relaxed, undid that and relaxed again, and kept any form that was over 0.04 eV lower with no O–O or metal–metal bond. A wider search can still find lower ones. A sputtered or ALD film isn't made so, and its structure may differ.", "known_errors": "An initial-state shift can have the wrong sign beside a defect: in our first 450 or so defects, r²SCAN's hole added 0.4 to 1.0 eV at a hydroxyl, and took 0.3 to 1.0 eV from a metal with trapped electrons, 0.2 ± 0.1 from a hydride's metal and 0.1 ± 0.2 from an O beside a vacancy. Beside a charged defect that was alone, with no free carriers, the shifts would be roughly 0.2 eV higher for each positive charge and lower for each negative one, which can be 100% of them, and that isn't added. The few drawn atoms leave the zero of the shifts with a hole unsure by about 0.04 eV, or 8% of a shift of 0.5 eV. In five defects' cells, a cutoff of 600 eV or four k-points moved r²SCAN's shifts by at most 0.01 eV, or 2% of their mean size. Between gases, such shifts were within about 5% of those of PySCF with all electrons, though each metal had only two or three gases. No larger cell was tried, and no second code has repeated a film.", "lab_check": "Against hydroxyls' measured O 1s shifts in eight crystalline hydroxides and oxyhydroxides, r²SCAN's were 14% (0.16 eV) off on average, mostly too small, which passes our bar of 25%. LAK's and HSE06's were 12% off. In amorphous InGaZnO₄, ZnGa₂O₄ and ZnAl₂O₄, seven separations of O 1s from a metal's line, less the same in that metal's own oxide, were 92% (0.23 eV) off in r²SCAN, which misses that bar, though the sources themselves scatter by 0.1 to 0.3 eV. The shifts of metal–metal bonds in GaSe and InSe had the right sign and were 33% too small, but are too few for a test. No shift at a vacancy or a hydride was checked.", "series": "XPS shifts: added H atoms in amorphous In–Zn oxide (In:Zn = 1:3)", "cell": {"name": "cell 2, site 130", "atoms_with_no_defect": "In18 Zn54 O81", "side_Å": 12.27, "film's_density_g/cm³": 6.03}, "charge": "−1", "hydrogen_is": "a hydroxyl", "atoms_within_4_Å_of_the_defect_or_described_below,_by_their_numbers_in_this_cell,_xyz_in_Å": "H 153: 0.00 0.00 0.00; O 134: -0.22 0.61 0.72; In 16: 0.12 -2.40 0.13; Zn 19: -1.86 1.59 0.37; Zn 71: 1.52 1.57 1.33; Zn 42: -2.04 -1.55 -1.01; O 102: -0.17 1.56 -2.35; Zn 23: -0.11 -0.39 -2.91; O 106: 2.04 2.12 -0.49; In 2: -0.65 -0.17 2.93; O 147: 1.56 0.10 2.69; O 91: 1.74 -0.84 -2.53; O 109: -0.52 -2.28 2.18; Zn 31: 2.34 0.96 -2.07; O 144: 2.22 -2.50 0.55; O 132: -2.25 1.21 2.23; O 85: -2.10 -0.63 -2.69; Zn 30: 2.84 -1.10 1.72; In 13: 0.57 3.46 -1.06; O 87: -3.19 -1.71 0.60; O 130: -1.22 3.46 -0.03; Zn 41: -2.08 1.56 -2.61; Zn 32: 2.42 -2.35 -1.49; O 117: -3.21 1.66 -0.98; O 133: 3.71 0.43 0.68; Zn 69: -3.49 -0.30 1.83", "about_this_form": ["In r²SCAN this form's highest filled level lies over the conduction edge or within 0.3 eV of it, so in a larger cell the band may take its electrons.", "Its H is bonded as at charge +1, and metals nearby trap the two further electrons. Except in Ga-rich films with no In, such forms nearly always lie over their site's form at +1 in HSE06, even with the Fermi level at the conduction edge.", "The film doesn't go back once this defect is undone, so its changes include a lasting rearrangement."], "atoms": [{"line": "O 1s of atom 134", "is": "a hydroxyl's O", "neighbours_(and_how_many_O_each_metal_has)": "Zn at 1.94 Å (4 O), Zn at 2.07 Å (4 O), In at 2.38 Å (6 O); H at 0.973 Å", "from_the_defect_Å": 0.97, "in_the_perfect_film": "Zn at 1.98 Å (4 O), Zn at 2.05 Å (4 O), In at 2.09 Å (5 O), Zn at 2.20 Å (5 O)", "moved_from_there_Å": 1.72, "initial-state_shift_in_r²SCAN_eV": 0.76, "of_which_the_change_from_the_perfect_film_eV": 0.72, "shift_with_the_hole_eV": {"r²SCAN": 1.32, "LAK": 1.4, "HSE06": 1.3}}, {"line": "In 3d of atom 16", "is": "a metal with a share of the trapped electrons", "neighbours": "O at 2.11, 2.14 and 2.15 Å; nearest metal Zn at 2.59 Å", "from_the_defect_Å": 2.41, "in_the_perfect_film": "O at 2.09, 2.09, 2.10, 2.13 and 2.32 Å; nearest metal Zn at 2.94 Å", "moved_from_there_Å": 0.11, "s_electrons_gained_in_r²SCAN": 0.2, "initial-state_shift_in_r²SCAN_eV": 0.08, "of_which_the_change_from_the_perfect_film_eV": -0.11, "shift_with_the_hole_eV": {"r²SCAN": -0.54, "LAK": -0.6, "HSE06": -0.61}}], "other_atoms_within_4_Å": {"columns": "the atom (and its neighbours), its distance from the defect in Å, its initial-state shift in r²SCAN, and the change in that from the perfect film, in eV", "rows": ["Zn 19 (4 O) 2.47 0.24 -0.01", "Zn 71 (4 O) 2.56 0.04 -0.50", "Zn 42 (3 O, was 4 O) 2.76 0.73 0.46", "O 102 (InZn3) 2.82 -0.30 0.12", "Zn 23 (4 O, was 5 O) 2.94 0.27 0.34", "O 106 (InZn3) 2.98 -0.02 -0.13", "In 2 (6 O) 3.00 0.56 0.21", "O 147 (InZn3) 3.11 0.10 -0.36", "O 91 (Zn4) 3.18 -0.07 -0.02", "O 109 (In2Zn2) 3.19 0.24 -0.09", "Zn 31 (4 O) 3.27 -0.13 -0.02", "O 144 (InZn3) 3.39 0.09 -0.13", "O 132 (In2Zn2) 3.39 0.08 -0.16", "O 85 (InZn3) 3.47 0.28 0.31", "Zn 30 (4 O) 3.49 -0.40 -0.16", "In 13 (5 O) 3.66 0.06 0.09", "O 87 (Zn4) 3.67 0.51 0.11", "O 130 (InZn3) 3.67 0.44 0.05", "Zn 41 (5 O) 3.68 -0.02 0.06", "Zn 32 (4 O) 3.68 0.12 0.03", "O 117 (Zn4) 3.74 0.19 0.20", "O 133 (InZn3, was InZn4) 3.79 -0.64 -0.15", "Zn 69 (4 O) 3.96 0.49 0.16"]}, "initial-state_shifts_in_r²SCAN_of_the_cell's_80_O_other_than_a_hydroxyl's": {"mean_change_from_the_perfect_film_of_the_12_within_4_Å_eV": -0.02, "greatest_eV": {"here": 0.56, "at_the_same_sites_in_the_perfect_film": 0.61}, "number_over_+0.8_eV": {"here": 0, "at_the_same_sites_in_the_perfect_film": 0}}, "rough_addition_to_the_shifts_beside_the_defect_if_it_were_alone,_with_no_background_or_free_carriers,_as_a_point_charge_in_the_film's_calculated_static_permittivity_eV": -0.21, "mean_seconds_for_one_hole_on_16_vCPUs,_with_the_last_two_starting_from_r²SCAN's_orbitals": {"the start in PBEsol": 226, "r²SCAN": 415, "LAK": 700, "HSE06": 2400}, "run_times": ["r²SCAN ground state, with core levels and field gradients, in VASP, 2 runs (153 to 154 atoms): 330 to 494 s each on 16 vCPUs (Intel Xeon).", "single points with a core hole in r²SCAN, then LAK, then HSE06, in VASP, 2 runs (154 atoms): 3,711 to 3,775 s each on 16 vCPUs (AMD EPYC).", "LAK ground state, with core levels and field gradients, in VASP (154 atoms): 582 s on 16 vCPUs (Intel Xeon).", "HSE06 ground state, with core levels and field gradients, in VASP (154 atoms): 2,045 s on 16 vCPUs (AMD EPYC)."]}